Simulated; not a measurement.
{"step": "N(CH3)3* → CH3N(CH2)CH3* + H*", "face": "D0₂₃-ZrAl₃(110)", "about": "Part of a network of reactions for the thermal atomic layer deposition of ZrAl3 on itself. The slab was cut from the crystal at rev-vdW-DF2's lattice (a = 4.007, c = 17.296 Å), and is 8.6 Å thick, with its lowest 57% of atoms held and Al outermost. In rev-vdW-DF2 it had the lowest surface energy of 26 endings of 5 low-index faces that aren't polar, each in its smallest cell, at chemical potentials midway between those of the film's equilibria with its two neighbouring solids. In rev-vdW-DF2's tests of this slab with Cl, CO and an adatom, a finer k-mesh than the energies' moved an energy of adsorption by up to 0.03 eV (1.9%), a wider cell (where the site was the same) by 0.01 eV (0.7%), and more held layers by 0.05 eV (3.6%), where the percentages are of those energies' mean size. The film is taken to be this form of the crystal, though it may grow in another, or be amorphous.", "method": "Plane-wave PAW DFT in our DFT code. rev-vdW-DF2 made the structures and vibrations, from starts that learned potentials proposed, and r²SCAN+rVV10, optB88-vdW and RPBE are single points on those structures. optB88-vdW is close kin to rev-vdW-DF2, so their agreement shows little, and RPBE has no dispersion, so it binds large fragments too weakly. A star marks what is adsorbed. Each fragment is alone in its cell on a clean face, where a film that grows is crowded and rough. Energies are electronic, with no zero-point energy unless they say so. The slab is Al66Zr18, with its lowest 48 atoms held, in a cell of 1.47 nm² by 25 Å, with a dipole correction. Its k-mesh is 2×2 shifted for structures and 3×3 shifted for energies, which are extrapolated from a Gaussian smearing of 0.2 eV. Each energy had a search for lower electronic states. rev-vdW-DF2's also tested for a magnet, and the other methods have spin only where it found one. Wavenumbers are with the slab held still, so by the reduced mass the stretch of a bond to one of its atoms is too low, by up to about half where that atom is much the lighter. Reactants and products are each at their lowest found, and apart, from runs that aren't among those timed here. Free molecules and solids were relaxed in rev-vdW-DF2 too, in cells and meshes of their own, and each method has one cutoff for them and the slab. Atoms count as bonded within 1.22 times the sum of their covalent radii plus 0.1 Å, and hollows of different stacking aren't told apart.", "search": "The learned potential PET-MAD began 18 scans and 40 guesses with the bonds half made, and refined the lowest, which it also tried at 24 other places. Another learned potential climbed from 32 copies of the lowest tops. DFT tried 3 of the lowest paths, and a lower one may exist. Moves between sites and conformers are taken to be faster than the step. One calculator jumped between all these structures, which is the likely cause of any warning on its trajectory's energy.", "known_errors": ["Against 15 barriers of small molecules on Ru, Rh, Ir and NiAl, derived from measurements (three are those of functionals that match molecular beams, one of them RPBE), the mean absolute error was 0.41 eV (46% of the mean size) in rev-vdW-DF2, 0.50 (55%) in r²SCAN+rVV10, 0.35 (39%) in optB88-vdW and 0.16 (18%) in RPBE. On average rev-vdW-DF2 put the 7 from the gas 0.56 eV (77%) too low, the 5 splittings on the surface 0.29 eV (31%) too low and the 3 recombinations 0.28 eV (22%) too high. In rev-vdW-DF2, 29 differences between them of over 0.2 eV (0.87 on average) were 58% off, and 86% had the right sign. So rev-vdW-DF2 missed our pass mark (0.2 eV and 25%, with differences under 50% off and 85% right in sign). RPBE met it. Trends between faces are barely tested. No measured case had a halogen, a precursor or a large ligand, or was on Mo or a silicide.", "A random 162 steps were searched again on PET-MAD alone, about three times as hard and from another seed. In rev-vdW-DF2 its top was over 0.1 eV lower (about 14% of a typical barrier) in 24, and that much higher in 11. Only 10 of the lower ones were converged saddles that lead to the products, and those were at most 0.5 eV lower.", "As a test of the program alone, VASP made r²SCAN+rVV10 single points on the same structures for 1099 steps of smaller fragments without spin. Its barriers differed from our DFT code's by a mean 0.004 eV (0.6% of their mean size), and by at most 0.03."], "outcome": "The top is a saddle that was converged on DFT's forces, with a negative curvature along its mode. DFT relaxations from its two sides gave the structures before and after it. Those could stop at 0.05 eV/Å, so either may be a shelf and no true minimum.", "top_above_the_reactants_eV": {"rev-vdW-DF2": 1.46, "r²SCAN+rVV10": 1.53, "optB88-vdW": 1.51, "RPBE": 1.56, "range": "0.10 eV, 7% of their mean size (0.07 eV without RPBE)"}, "top_above_the_free_molecule_eV": {"rev-vdW-DF2": 0.31, "r²SCAN+rVV10": 0.28, "optB88-vdW": 0.31, "RPBE": 1.17, "range": "0.89 eV, 172% of their mean size (0.03 eV without RPBE)", "signs": "agree"}, "reaction_energy_eV": {"rev-vdW-DF2": -0.19, "r²SCAN+rVV10": -0.2, "optB88-vdW": -0.21, "RPBE": -0.05, "range": "0.16 eV, 98% of their mean size (0.02 eV without RPBE)", "signs": "agree"}, "rates": {"about": "By transition-state theory, at kT/h over the highest in free energy of the top and the two sides, with no tunnelling, diffusion or count of equivalent paths. Where two fragments meet, a constant is per site, and is to be multiplied by both coverages. The adsorbate's atoms vibrate harmonically on a rigid slab, with imaginary modes and those under 50 cm⁻¹ raised to that, which understates the entropy of what is loosely bound.", "°C": [200, 300, 400], "forward": {"rev-vdW-DF2_zero_point_change_to_the_top_eV": -0.19, "rev-vdW-DF2_prefactor_over_the_top_at_300_°C_per_s": "3.0e+12", "log10_rate_constant_per_s": {"rev-vdW-DF2": [-1.1, 1.3, 3.0], "r²SCAN+rVV10": [-1.9, 0.6, 2.4], "optB88-vdW": [-1.6, 0.9, 2.7], "RPBE": [-2.2, 0.4, 2.3], "range": [1.1, 0.9, 0.7], "range_without_RPBE": [0.8, 0.7, 0.6]}}, "backward": {"rev-vdW-DF2_zero_point_change_to_the_top_eV": -0.03, "rev-vdW-DF2_prefactor_over_the_top_at_300_°C_per_s": "2.2e+13", "log10_rate_constant_per_s": {"rev-vdW-DF2": [-4.0, -0.9, 1.2], "r²SCAN+rVV10": [-4.9, -1.7, 0.6], "optB88-vdW": [-4.7, -1.5, 0.7], "RPBE": [-3.6, -0.6, 1.6], "range": [1.3, 1.1, 1.0], "range_without_RPBE": [0.9, 0.8, 0.6]}}, "from_the_gas": {"about": "Of an ideal gas that is trapped at every collision, and then either leaves or takes this step, on 15 sites a nm².", "collisions_per_site_and_s_at_10_Pa": [11000.0, 9500.0, 8800.0], "log10_chance_per_collision": {"rev-vdW-DF2": [-6.5, -6.0, -5.6], "r²SCAN+rVV10": [-6.2, -5.7, -5.4], "optB88-vdW": [-6.5, -6.0, -5.6], "RPBE": [-15.7, -13.6, -12.0], "range": [9.5, 7.9, 6.6], "range_without_RPBE": [0.3, 0.3, 0.2]}}}, "in_rev-vdW-DF2": {"apart": {"N(CH3)3*": "N to 1 Al", "CH3N(CH2)CH3*": "C to 1 Al; N to 1 Al", "H*": "H to 2 Al"}, "along_the_path": {"before": {"eV_against_the_top_on_the_structures_mesh": -1.48, "parting_C10–H13_Å": 1.1, "bonded": "N to 1 Al"}, "top": {"eV_against_the_top_on_the_structures_mesh": 0.0, "parting_C10–H13_Å": 1.52, "bonded": "N to 1 Al; C to 1 Al; H to 1 Al"}, "after": {"eV_against_the_top_on_the_structures_mesh": -1.43, "parting_C10–H13_Å": 2.46, "bonded": "N to 1 Al; C to 1 Al; H to 2 Al and 1 Zr"}}, "at_the_top": {"bonds_to_the_slab_Å": {"N5–Al(s)": [2.13], "C10–Al(s)": [2.39], "H13–Al(s)": [1.76]}, "own_bonds_Å": {"C1–N5": 1.48, "N5–C6": 1.48, "N5–C10": 1.48}, "bader_charge_e": -0.78, "bader_charges_e": {"C1": 0.29, "N5": -1.13, "C6": 0.29, "C10": -0.03}, "work_function_eV": {"clean": 4.21, "with_it": 3.51}, "largest_move_of_a_slab_atom_Å": 0.08, "wavenumbers_cm-1": "1328i 57 79 99 180 199 268 271 334 412 426 497 632 761 853 957 989 1037 1057 1078 1163 1228 1233 1375 1383 1413 1428 1429 1444 1449 1479 2914 2922 2960 2995 2997 3020 3022 3025", "structure_Å": "C1 0.00 0.00 2.82; H2 0.93 0.58 2.68; H3 -0.21 -0.11 3.89; H4 0.13 -0.99 2.35; N5 -1.12 0.71 2.14; C6 -1.32 2.04 2.76; H7 -2.14 2.56 2.23; H8 -1.59 1.93 3.83; H9 -0.40 2.63 2.66; C10 -2.37 -0.09 2.16; H11 -3.17 0.41 2.71; H12 -2.19 -1.08 2.59; H13 -2.87 0.41 0.81; Al(s) -0.64 0.93 0.07; Al(s) -2.59 -1.14 0.02"}}, "notes": ["No barrier was sought between the gas and its adsorbed state."], "run_times": ["a search for a fragment's poses with the learned potential PET-MAD (97 atoms): 637 s on 16 vCPUs (Intel Xeon).", "a search for a step's saddles with the learned potential PET-MAD (97 atoms): 1,173 s on 16 vCPUs (AMD EPYC).", "rev-vdW-DF2 search for a saddle and its ends in our DFT code, with the learned potential PET-MAD choosing the steps (97 atoms): 634 s on 16 vCPUs (AMD EPYC).", "rev-vdW-DF2 relaxation of a slab in our DFT code (84 atoms): 34 s on 16 vCPUs (Intel Xeon).", "rev-vdW-DF2 single point on a slab in our DFT code, with a search for lower electronic states, 3 runs (84 to 97 atoms): 63 to 272 s each on 16 vCPUs (AMD EPYC, Intel Xeon).", "r²SCAN+rVV10 single point on a slab in our DFT code, with a search for lower electronic states, 2 runs (84 to 97 atoms): 99 to 127 s each on 16 vCPUs (AMD EPYC).", "optB88-vdW single point on a slab in our DFT code, with a search for lower electronic states, 2 runs (84 to 97 atoms): 56 s each on 16 vCPUs (AMD EPYC, Intel Xeon).", "RPBE single point on a slab in our DFT code, with a search for lower electronic states, 2 runs (84 to 97 atoms): 31 to 38 s each on 16 vCPUs (AMD EPYC).", "searches for saddles and their ends with a learned potential, and not DFT (97 atoms): 7 s on one shared H100.", "rev-vdW-DF2 force constants of an adsorbate by finite differences in our DFT code, 3 runs (97 atoms): 410 to 739 s each on 16 vCPUs (Intel Xeon)."]}